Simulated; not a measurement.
{"formula": "Sc2NiCu", "space_group": "P4/mmm", "property": "Bader charges", "method": {"name": "r²SCAN, with Bader's analysis of the density", "program": "our DFT code", "known_error": "In our tests on over 100 crystals, our DFT code's and VASP's mean charges of an element differed by 0.01 e in the median, and by about 0.3 e at most, in perchlorates, where our DFT code's match a calculation with all the electrons."}, "notes": ["A Bader charge is not an oxidation state: in a salt it's usually smaller, and in an alloy it also counts how the atoms share the space.", "Our own script averages the atoms' charges, and gives any maximum of the density on a bond between two like atoms of a non-metal or metalloid to those atoms.", "Electrons between the atoms, as in an electride, count as an atom's unless the density has a maximum there."], "structure": {"cell": {"a": 3.186, "c": 6.408}, "sites": [["Sc", "2g", 0, 0, 0.2417], ["Ni", "1c", 0.5, 0.5, 0], ["Cu", "1d", 0.5, 0.5, 0.5]], "relaxed_in": "r²SCAN", "starting_structure": "a calculated one from the Alexandria database"}, "values": {"mean_charges_e": {"Sc": 1.49, "Ni": -1.59, "Cu": -1.39}, "mean_basin_volumes_Å3": {"Sc": 11.2, "Ni": 21.2, "Cu": 21.5}}, "ground_state": {"method": "r²SCAN", "program": "our DFT code", "energy_above_hull_meV_per_atom": 3, "magnetic_order": "none"}, "run_times": {"this_property": ["Our DFT code, r²SCAN single point with Bader charges (4 atoms, 3,150 k-points): 12 s on 4 vCPUs (AMD EPYC)."]}}